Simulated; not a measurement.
{"formula": "Sb2S3", "space_group": "Pnma", "property": "relaxed structure and ground state", "method": {"name": "revPBE+D3", "program": "dft", "in_general": "The crystal is relaxed with density functional theory in a plane-wave PAW code, using revPBE+D3, with spin. That is revPBE, a GGA functional, with the D3(BJ) correction for dispersion forces. DFT starts from a learned potential's guess (PET-MAD or PET-OMat) where that lies near the starting structure, and from the starting structure too where the guess goes far. A few collinear magnetic orders are tried wherever a moment survives, and the relaxation keeps the starting symmetry unless such an order lowers it. All this is at 0 K, for perfectly ordered crystals, without zero-point energy, spin–orbit coupling or a Hubbard U."}, "structure": {"cell": {"a": 10.905, "b": 3.825, "c": 10.813}, "sites": [["Sb", "4c", 0.0147, 0.25, 0.1738], ["Sb", "4c", 0.3412, 0.25, 0.965], ["S", "4c", 0.0525, 0.25, 0.6271], ["S", "4c", 0.2138, 0.25, 0.3033], ["S", "4c", 0.3757, 0.25, 0.5594]], "relaxed_in": "revPBE+D3", "starting_structure": "a measured one from the Crystallography Open Database", "before_relaxation": {"space_group": "Pnma", "cell": {"a": 11.314, "b": 3.837, "c": 11.234}, "sites": [["Sb", "4c", 0.0294, 0.25, 0.174], ["Sb", "4c", 0.3506, 0.25, 0.964], ["S", "4c", 0.0498, 0.25, 0.623], ["S", "4c", 0.2078, 0.25, 0.3081], ["S", "4c", 0.3751, 0.25, 0.5612]]}}, "values": {"volume_Å3_per_atom": 22.55, "density_g_per_cm3": 5.0, "formation_energy_eV_per_atom": -0.355, "band_gap_eV": 1.05, "least_direct_gap_eV": 1.05, "magnetic_order": "none"}, "measured": ["Measured at 293 K: a = 11.314 Å, b = 3.837 Å and c = 11.234 Å (Kyono et al., Physics and Chemistry of Minerals, 2002; COD 9007051). The relaxed volume is 7.5% smaller. In the measured cell, the relaxed fractional coordinates put every atom within 0.17 Å of its measured place."], "notes_on_the_results": {"notes": ["Relaxed Sb₂S₃: space group Pnma, 20 atoms in the primitive cell, 22.55 Å³ per atom, 5.00 g/cm³", "Neighbours: Sb1 has 7 S (3 at 2.57 to 2.58 and 4 at 2.94 to 3.29 Å). Sb2 has 7 S (5 at 2.51 to 2.84 and 2 at 3.21 Å). S1 has 5 Sb (1 at 2.51, 2 at 2.84 and 2 at 2.97 Å). S2 has 4 Sb (1 at 2.58, 2 at 2.66 and 1 at 3.29 Å). S3 has 5 Sb (2 at 2.57, 1 at 2.94 and 2 at 3.21 Å, the nearest two 96° apart). The shortest Sb–Sb distance is 3.83 Å.", "The strongest bonds, judged by their lengths, form layers, and the shortest contact between those is Sb–S at 3.21 Å.", "Formation energy: −0.355 eV per atom, from rhombohedral Sb (space group R-3m) and orthorhombic S₈ (space group Fddd).", "Magnetism: no moments survive from a start with parallel spins.", "Band gap (revPBE+D3): 1.05 eV, direct, at Γ."]}, "run_times": {"this_calculation": ["revPBE+D3 single point (20 atoms, 20 k-points, spin-polarised): 28 s on 4 vCPUs (Intel Xeon).", "revPBE+D3 relaxation, 2 runs (20 atoms): 45 s (24 k-points, 6 steps) and 83 s (20 k-points, 11 steps) on 4 vCPUs (Intel Xeon).", "revPBE+D3 relaxation (20 atoms, 90 k-points, 4 steps): 20 s on 16 vCPUs (Intel Xeon).", "revPBE+D3 single point with band energies (20 atoms, 24 k-points, bands at 62 k-points): 10 s on 16 vCPUs (Intel Xeon).", "revPBE+D3 single point with band energies (20 atoms, 24 k-points, bands at 11 k-points): 12 s on 4 vCPUs (Intel Xeon).", "s-dftd3, D3 dispersion energies at several volumes (20 atoms): 1 s on 4 vCPUs (AMD EPYC).", "Together these used 19 vCPU-minutes."]}}